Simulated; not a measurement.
{"formula": "BaRh3Ge6", "space_group": "Cmcm", "property": "electric field gradients and quadrupole couplings", "method": {"name": "r²SCAN", "program": "dft", "known_error": "In our tests on 74 crystals, 83 quadrupole couplings of various elements lay typically 10% from the measured ones, and within 25% four times in five, though small ones can be far off."}, "notes": ["The gradients are for atoms at rest. Vzz is the tensor's principal value of largest size. A coupling is the size of eQVzz/h, for the isotope's tabulated quadrupole moment Q (Stone, IAEA, INDC(NDS)-0833, 2021). A site's number counts its element's sites in the structure's order."], "caution": "Some of these results are doubtful; see the notes after them.", "structure": {"cell": {"a": 7.449, "b": 24.597, "c": 4.242}, "sites": [["Ba", "4c", 0, 0.0882, 0.25], ["Rh", "4c", 0, 0.5392, 0.25], ["Rh", "8g", 0.1987, 0.7128, 0.25], ["Ge", "4c", 0, 0.2514, 0.25], ["Ge", "4c", 0, 0.6349, 0.25], ["Ge", "8g", 0.1901, 0.8261, 0.25], ["Ge", "8g", 0.1905, 0.4522, 0.25]], "relaxed_in": "r²SCAN", "starting_structure": "a guess, made by putting other elements into another crystal's structure, and relaxing or resizing it with learned potentials"}, "values": {"sites": {"Ba": {"Vzz_1e21_V_per_m2": 3.43, "asymmetry": 0.63, "Vzz_axis": "along b", "isotope": "137Ba", "quadrupole_coupling_size_MHz": 19.6, "highest_NQR_line_MHz": 10.4}, "Rh1": {"Vzz_1e21_V_per_m2": 2.49, "asymmetry": 0.59}, "Rh2": {"Vzz_1e21_V_per_m2": 1.47, "asymmetry": 0.42}, "Ge1": {"Vzz_1e21_V_per_m2": -11.0, "asymmetry": 0.74, "isotope": "73Ge", "quadrupole_coupling_size_MHz": 52.1, "highest_NQR_line_MHz": 8.28}, "Ge2": {"Vzz_1e21_V_per_m2": 24.5, "asymmetry": 0.89, "isotope": "73Ge", "quadrupole_coupling_size_MHz": 116, "highest_NQR_line_MHz": 18.0}, "Ge3": {"Vzz_1e21_V_per_m2": -10.7, "asymmetry": 0.87, "isotope": "73Ge", "quadrupole_coupling_size_MHz": 50.8, "highest_NQR_line_MHz": 7.93}, "Ge4": {"Vzz_1e21_V_per_m2": 13.9, "asymmetry": 0.32, "isotope": "73Ge", "quadrupole_coupling_size_MHz": 66.0, "highest_NQR_line_MHz": 10.9}}}, "ground_state": {"method": "r²SCAN", "program": "dft", "energy_above_hull_meV_per_atom": 56, "magnetic_order": "none"}, "notes_on_the_results": {"notes": ["At Rh1, Rh2, Ge1, Ge2, Ge3 and Ge4, a coarser mesh of k-points may change the gradient by up to a quarter, or by 0.04 × 10²¹ V/m² where it is small.", "Where the asymmetry is near 1, Vzz's sign and axis say little."]}, "run_times": {"this_property": ["r²SCAN single point with electric field gradients, 2 runs (20 atoms): 12 s (224 k-points) and 41 s (486 k-points) on 16 vCPUs."]}}